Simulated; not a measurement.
{"material": "amorphous SiO₂/largely crystalline HfO₂ with an oxide layer of 75% La and 25% Dy", "family": "dipole layers between amorphous silica and largely crystalline hafnia", "design": {"dopant": "La", "codopant": "Dy", "share": 25}, "added_cations_1e14_per_cm2": {"Dy": 1.81, "La": 5.44}, "method": "Learned potentials made this structure. NEP89 quenched the two films, and PET-MAD relaxed them, and then, with every mass set to 25 u, melted the middle of the stack at 5000 K, held it at 3200 K for 4.5 ps, cooled it to 1400 K in 9 ps and then to 100 K, and relaxed it. r²SCAN in our DFT code at 500 eV (PAW, Γ point, dipole correction) then relaxed it for up to 12 steps, towards 0.12 eV/Å. Atoms tagged 0 stayed where the potentials put them, and those tagged 2 moved as one body. The undoped stacks' and crystalline oxides' values were calculated beforehand in our DFT code, with the same PAW files. A threshold shift is the vacuum step of a blank, which is the same stack with a layer of HfO₂, less this stack's. The learned potential is poor for open 4f shells, so it melted Y in place of Dy, and only the DFT relaxation tells the two apart. There Dy is trivalent, with its 4f electrons held in the core, so their levels are left out of the gap.", "check_against_measurements": "This method missed its check: for six elements, differences between mean shifts were 0.32 V off, where 0.25 was allowed and predicting no change gives 0.44. That supports a large change's direction, and not its size. The other quantities are unchecked. Measured with Dy alone, in other stacks: about −0.25 V from a 1 nm cap, of which an unknown share reached the interface (Van Elshocht et al., Journal of Vacuum Science and Technology B 27, 209, 2009).", "limits": "There is no silicon channel, gate metal or fixed charge, and the layer was put at the interface by hand. The potentials have no explicit long-range electrostatics. PET-MAD's energies favour large dipoles more than r²SCAN's do, so it probably exaggerates differences between layers. The slab's free faces can set its gap. The melt's height is fixed by an assumed volume for each oxide, which the added thickness mostly repeats.", "note": "This is one small glass. Its step scatters from glass to glass by 0.6 to 1.2 V, depending on the layer, so only the mean of many is a prediction. A state's shares are as our DFT code divides it among the atoms, and another division would give other shares.", "caution": "Some of these results are doubtful; see the notes after them.", "zero_of_the_shifts": "The blank only adds HfO₂ to HfO₂, which should shift nothing, yet its vacuum step lies 0.26 ± 0.05 V from that of the stack with no layer, for an unknown cause. So the zero of these shifts is unsure by about that much, and those from the blank were mostly more negative than the measured ones.", "threshold_shift_of_all_cells_V": {"mean": -0.62, "standard_error": 0.06, "cells": 127, "mean_from_the_stack_with_no_layer": -0.359}, "r2SCAN": {"vacuum_step_hafnia_less_silica_eV": -0.537, "slab_gap_eV": 4.247, "highest_filled_state_shares": {"Si": 0.0, "O": 0.94, "Hf": 0.04, "La": 0.01, "Dy": 0.01}, "lowest_empty_state_shares": {"Si": 0.03, "O": 0.27, "Hf": 0.01, "La": 0.68, "Dy": 0.01}, "threshold_shift_V": -0.711, "largest_force_left_eV_per_angstrom": 0.083, "dopants": {"Dy": {"effective_coordination_number": 5.92, "oxygen_bond_angstrom": 2.286, "share_of_its_oxygens_on_Si": 0.2, "share_of_its_oxygens_on_Hf": 0.9}, "La": {"effective_coordination_number": 5.01, "oxygen_bond_angstrom": 2.399, "share_of_its_oxygens_on_Si": 0.52, "share_of_its_oxygens_on_Hf": 0.56}}, "Si_O_Si_bridges": 40, "oxygens_on_one_Si": 16, "O_O_bonds": 0}, "structure_from_the_learned_potentials": {"cell_angstrom": [10.5, 10.5, 29.0], "elements": "Si O O O O O O Si O Si O O Si O Si Si O O O O O O O Si O Si Si Si O Si O O Si O Si O O O Si Si O O O O O O Si Si O O O O O O Si Si O O O O O Si Si O O O O Si O Si O Si Hf O O Hf O O Hf Hf Hf O O Hf O O Hf O O O O O O Hf Hf O O Hf O O O O O O O O Hf O O Hf O O Hf Hf O O Hf O O O O O O Hf O Hf O O O Hf O O O Hf Hf Hf Hf O O O O O Hf Hf O La La O O La Dy O O O O O La O La O Dy O O La", "tags": "11101010101011101001100101010110001111101001011000011100110100110100000121111222111222112121221211121112111222122122121122212111121221212121222211111111111111111111", "positions_angstrom": [[10.176, 3.424, 13.038], [6.2, 3.008, 12.32], [2.49, 5.916, 13.173], [4.388, 4.452, 5.915], [1.798, 8.486, 9.032], [7.135, 4.186, 5.848], [3.303, 1.998, 11.931], [8.097, 5.47, 6.224], [8.846, 2.957, 12.182], [2.338, 1.19, 5.66], [6.415, 1.159, 9.648], [5.652, 2.505, 7.293], [5.546, 7.557, 9.493], [6.83, 6.547, 9.774], [1.921, 6.849, 14.408], [0.326, 8.301, 8.285], [3.032, 1.95, 14.759], [5.387, 7.601, 7.893], [7.51, 8.94, 6.826], [9.575, 4.075, 14.364], [4.017, 7.308, 10.079], [2.685, 3.723, 7.628], [7.8, 0.941, 7.417], [1.862, 5.313, 11.815], [9.202, 10.196, 5.271], [5.725, 5.309, 15.357], [0.176, 9.542, 5.602], [7.442, 6.595, 13.341], [9.549, 5.746, 5.523], [2.758, 2.806, 10.684], [0.962, 6.009, 15.388], [5.148, 8.707, 5.631], [6.307, 1.23, 8.065], [0.181, 9.492, 7.217], [7.481, 3.801, 11.751], [7.23, 4.799, 15.704], [9.633, 8.325, 9.336], [7.471, 8.061, 12.623], [7.308, 5.175, 8.984], [5.132, 10.328, 5.888], [0.538, 4.453, 12.121], [1.743, 5.409, 5.688], [5.978, 4.854, 8.129], [2.915, 4.376, 11.009], [0.517, 6.892, 7.494], [3.605, 2.107, 9.373], [1.219, 9.263, 12.64], [0.481, 6.482, 5.92], [0.49, 7.967, 5.135], [2.345, 2.781, 5.202], [3.814, 0.568, 5.342], [8.743, 6.663, 14.292], [6.018, 8.925, 10.18], [1.544, 6.531, 10.792], [2.765, 4.144, 6.057], [6.256, 7.944, 6.562], [7.613, 4.072, 10.125], [2.014, 10.419, 13.443], [8.501, 5.274, 7.799], [6.016, 6.537, 14.226], [6.557, 0.323, 5.225], [7.849, 10.387, 6.156], [1.638, 1.233, 14.359], [2.413, 8.886, 11.516], [1.267, 0.123, 5.03], [1.362, 2.572, 9.736], [5.297, 0.058, 7.513], [2.272, 2.344, 8.373], [1.971, 1.234, 7.243], [5.749, 4.013, 6.739], [7.004, 6.656, 5.944], [2.466, 7.76, 10.304], [10.079, 2.226, 23.535], [4.163, 9.707, 19.283], [6.132, 1.732, 15.183], [0.91, 5.74, 19.687], [9.842, 1.924, 18.795], [3.681, 3.975, 23.961], [2.238, 7.474, 22.44], [4.829, 5.724, 23.527], [3.275, 0.328, 17.967], [10.0, 5.795, 18.095], [4.87, 5.805, 16.654], [10.077, 5.726, 23.543], [6.079, 5.724, 21.942], [6.121, 0.473, 23.909], [0.983, 2.402, 19.868], [5.12, 0.331, 12.946], [8.929, 7.477, 23.97], [4.953, 4.119, 19.311], [8.932, 0.482, 23.969], [1.724, 0.478, 20.296], [8.93, 3.974, 23.965], [4.828, 9.221, 23.533], [0.849, 9.075, 19.846], [0.828, 9.219, 21.958], [0.994, 8.003, 13.669], [4.853, 2.27, 13.752], [0.841, 0.631, 15.632], [0.872, 3.977, 23.908], [7.031, 8.958, 18.18], [2.156, 3.986, 20.293], [7.358, 3.901, 20.322], [3.356, 9.222, 22.146], [2.099, 7.499, 20.199], [9.178, 7.642, 16.576], [9.592, 5.645, 15.933], [8.608, 2.227, 22.146], [0.872, 0.476, 23.908], [7.494, 7.476, 22.436], [9.728, 9.569, 18.657], [3.68, 7.474, 23.96], [10.079, 9.225, 23.545], [6.094, 5.698, 19.816], [8.607, 9.228, 22.158], [3.353, 5.724, 22.144], [10.399, 0.567, 17.453], [0.835, 2.225, 21.952], [9.482, 3.755, 16.799], [7.333, 7.505, 20.354], [0.827, 5.729, 21.956], [3.359, 2.223, 22.151], [6.122, 3.981, 23.908], [8.77, 3.99, 18.645], [3.681, 0.472, 23.964], [5.957, 9.057, 19.853], [4.322, 9.935, 16.513], [10.184, 4.084, 20.04], [7.291, 2.548, 18.014], [7.495, 0.477, 22.441], [6.769, 0.481, 20.178], [8.606, 5.727, 22.155], [6.12, 7.47, 23.904], [8.67, 7.598, 18.542], [7.492, 3.977, 22.436], [6.114, 2.352, 19.632], [4.827, 2.224, 23.54], [4.936, 7.217, 19.391], [6.081, 2.23, 21.957], [4.77, 1.699, 18.197], [0.871, 7.476, 23.918], [6.082, 9.22, 21.951], [2.243, 3.974, 22.435], [2.244, 0.473, 22.437], [10.217, 9.622, 12.203], [3.417, 7.525, 17.681], [3.579, 3.849, 17.436], [10.103, 7.433, 19.98], [8.742, 0.658, 16.33], [8.308, 9.279, 10.775], [8.062, 2.779, 15.519], [4.818, 4.117, 14.72], [1.897, 1.928, 18.015], [1.672, 9.512, 17.962], [2.266, 5.601, 18.148], [7.517, 5.302, 12.385], [4.615, 0.264, 10.776], [3.124, 7.569, 15.172], [4.914, 8.977, 14.348], [6.87, 9.372, 15.262], [6.522, 0.273, 16.92], [0.607, 2.15, 13.444], [7.549, 5.745, 18.448], [8.989, 9.028, 14.735]]}, "structure_after_r2SCAN": {"cell_angstrom": [10.5, 10.5, 29.0], "elements": "Si O O O O O O Si O Si O O Si O Si Si O O O O O O O Si O Si Si Si O Si O O Si O Si O O O Si Si O O O O O O Si Si O O O O O O Si Si O O O O O Si Si O O O O Si O Si O Si Hf O O Hf O O Hf Hf Hf O O Hf O O Hf O O O O O O Hf Hf O O Hf O O O O O O O O Hf O O Hf O O Hf Hf O O Hf O O O O O O Hf O Hf O O O Hf O O O Hf Hf Hf Hf O O O O O Hf Hf O La La O O La Dy O O O O O La O La O Dy O O La", "tags": "11101010101011101001100101010110001111101001011000011100110100110100000121111222111222112121221211121112111222122122121122212111121221212121222211111111111111111111", "positions_angstrom": [[10.404, 3.392, 12.896], [6.479, 3.023, 12.329], [2.771, 5.991, 12.959], [4.388, 4.452, 5.915], [1.839, 8.499, 8.939], [7.135, 4.186, 5.848], [3.532, 2.091, 11.869], [8.097, 5.47, 6.224], [9.114, 2.926, 11.98], [2.338, 1.19, 5.66], [6.425, 1.143, 9.645], [5.652, 2.505, 7.293], [5.611, 7.552, 9.489], [6.843, 6.503, 9.772], [2.223, 6.835, 14.266], [0.326, 8.301, 8.285], [3.314, 1.985, 14.642], [5.387, 7.601, 7.893], [7.51, 8.94, 6.826], [9.757, 3.995, 14.214], [4.075, 7.322, 10.046], [2.685, 3.723, 7.628], [7.8, 0.941, 7.417], [2.043, 5.347, 11.672], [9.202, 10.196, 5.271], [6.148, 5.288, 15.322], [0.176, 9.542, 5.602], [7.758, 6.569, 13.212], [9.549, 5.746, 5.523], [2.914, 2.84, 10.625], [1.265, 5.906, 15.149], [5.148, 8.707, 5.631], [6.307, 1.23, 8.065], [0.181, 9.492, 7.217], [7.728, 3.781, 11.666], [7.662, 4.797, 15.626], [9.661, 8.36, 9.358], [7.678, 8.046, 12.523], [7.322, 5.151, 8.974], [5.132, 10.328, 5.888], [0.755, 4.478, 12.048], [1.743, 5.409, 5.688], [5.978, 4.854, 8.129], [3.078, 4.427, 10.822], [0.517, 6.892, 7.494], [3.656, 2.077, 9.295], [1.416, 9.303, 12.576], [0.481, 6.482, 5.92], [0.49, 7.967, 5.135], [2.345, 2.781, 5.202], [3.814, 0.568, 5.342], [9.086, 6.643, 14.114], [6.11, 8.912, 10.174], [1.599, 6.541, 10.669], [2.765, 4.144, 6.057], [6.256, 7.944, 6.562], [7.682, 4.002, 10.038], [2.298, 10.473, 13.258], [8.501, 5.274, 7.799], [6.359, 6.457, 14.127], [6.557, 0.323, 5.225], [7.849, 10.387, 6.156], [1.93, 1.268, 14.21], [2.505, 8.916, 11.376], [1.267, 0.123, 5.03], [1.443, 2.57, 9.777], [5.297, 0.058, 7.513], [2.272, 2.344, 8.373], [1.971, 1.234, 7.243], [5.749, 4.013, 6.739], [7.004, 6.656, 5.944], [2.521, 7.768, 10.196], [10.623, 2.177, 23.331], [4.671, 9.626, 19.023], [6.474, 1.644, 15.077], [1.396, 5.7, 19.493], [10.284, 1.865, 18.68], [4.225, 3.926, 23.758], [2.783, 7.424, 22.236], [5.374, 5.674, 23.324], [3.677, 0.309, 17.825], [10.444, 5.738, 17.934], [5.362, 5.851, 16.623], [10.621, 5.676, 23.339], [6.623, 5.675, 21.739], [6.665, 0.424, 23.705], [1.478, 2.366, 19.678], [5.349, 0.315, 12.843], [9.473, 7.427, 23.766], [5.439, 4.059, 19.139], [9.477, 0.433, 23.766], [2.284, 0.433, 20.068], [9.474, 3.925, 23.761], [5.372, 9.172, 23.329], [1.317, 9.027, 19.662], [1.373, 9.169, 21.754], [1.29, 8.055, 13.626], [5.187, 2.236, 13.717], [1.133, 0.628, 15.459], [1.416, 3.928, 23.704], [7.467, 8.852, 17.985], [2.671, 3.93, 20.076], [7.863, 3.841, 20.128], [3.901, 9.173, 21.942], [2.594, 7.473, 19.977], [9.594, 7.566, 16.411], [9.912, 5.575, 15.761], [9.152, 2.177, 21.942], [1.417, 0.426, 23.704], [8.038, 7.426, 22.232], [10.154, 9.511, 18.516], [4.225, 7.424, 23.756], [10.624, 9.176, 23.341], [6.568, 5.634, 19.624], [9.151, 9.178, 21.955], [3.897, 5.675, 21.94], [10.762, 0.524, 17.31], [1.38, 2.175, 21.748], [9.961, 3.673, 16.646], [7.852, 7.454, 20.158], [1.371, 5.679, 21.752], [3.904, 2.173, 21.947], [6.666, 3.931, 23.704], [9.266, 3.957, 18.493], [4.226, 0.422, 23.76], [6.437, 8.984, 19.676], [4.665, 9.91, 16.325], [10.698, 4.041, 19.87], [7.735, 2.539, 17.796], [8.039, 0.427, 22.238], [7.234, 0.428, 19.927], [9.15, 5.677, 21.951], [6.665, 7.421, 23.7], [9.138, 7.53, 18.389], [8.036, 3.928, 22.232], [6.591, 2.31, 19.431], [5.372, 2.174, 23.336], [5.401, 7.164, 19.328], [6.626, 2.181, 21.754], [5.207, 1.643, 18.037], [1.415, 7.427, 23.714], [6.626, 9.17, 21.747], [2.787, 3.924, 22.231], [2.788, 0.423, 22.233], [10.393, 9.664, 12.215], [3.887, 7.523, 17.578], [4.004, 3.812, 17.26], [10.602, 7.374, 19.807], [9.079, 0.564, 16.227], [8.385, 9.417, 10.789], [8.387, 2.71, 15.513], [5.2, 4.057, 14.815], [2.335, 1.925, 17.819], [2.085, 9.483, 17.776], [2.702, 5.574, 17.94], [7.834, 5.3, 12.231], [4.605, 0.212, 10.756], [3.454, 7.486, 15.046], [5.254, 8.892, 14.221], [7.186, 9.311, 15.136], [6.862, 0.18, 16.812], [0.886, 2.157, 13.288], [8.014, 5.686, 18.259], [9.328, 8.998, 14.648]]}, "notes_on_the_results": {"known_limit": "Where our DFT code holds a lanthanide's 4f shell in the core, it uses pslibrary's PAW files with an added f projector. That projector was set by agreement with VASP, so a repeat in VASP isn't wholly independent. "}, "run_times": ["melt and quench of 2 cells with the learned potential PET-MAD, 64 runs (164 atoms): 2,838 to 6,521 s each on 4 vCPUs (AMD EPYC, Intel Xeon).", "r²SCAN relaxation in our DFT code, 127 runs (164 atoms): 148 to 838 s each on 16 vCPUs (AMD EPYC, Intel Xeon).", "HSE06 single point in our DFT code, 4 runs (164 atoms): 502 to 893 s each on 16 vCPUs (AMD EPYC, Intel Xeon)."]}